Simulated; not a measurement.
{"formula": "MgZnGeO4", "space_group": "P4_122", "property": "orbital make-up of the electronic states", "method": {"name": "r²SCAN, with Löwdin's projections of the states", "program": "our DFT code", "known_error": "In our tests on 61 crystals, our DFT code and VASP agreed within 0.05 eV on a centre and 1 point on a share nine times in ten, but another choice of orbitals often changes a share by 10 to 60% of itself, and typically moves a centre by 0.1 eV, or by 0.3 for an early metal's d and 0.7 for a metal's p."}, "notes": ["Our DFT code projects the states on free atoms' orbitals, made orthogonal by Löwdin's method, and our own script averages over energy, so counts and shares are approximate.", "A shell's centre is the mean energy of the middle 80% of its filled states, over all its element's atoms, and its marks are the means around their 10% and 90% points. Its count includes its share of the bonds, so a formally empty shell has one too.", "What a shell has below the lowest energy that is counted, as in the 2s bands of N, O and F, is left out, so its count can be short.", "In our tests against measurement (in arXiv:1505.05245 and arXiv:2007.11150), r²SCAN put the d states of Zn and Cd 1.6 to 3.2 eV too high.", "Energies are from the valence-band top, and states are counted down to −12 eV, or −17 for Zn 3d and Ge 4s. A shell may have gaps between its marks, so its centre is a mean and needn't be a level. Weight in a distant band can pull a mark far out, and the centre too.", "The shares of the highest filled and the lowest empty state are means over any states that are degenerate with them. Those within 0.3 eV can differ, since a flatter band nearby can outweigh that state.", "The remaining notes are on the crystal's structure and ground state.", "The gap in r²SCAN is typically 20 to 30% too narrow, by our tests."], "caution": "Some of these results are doubtful; see the notes after them.", "values": {"filled_shells": {"Zn 3d": {"electrons_per_atom": 9.9, "centre_eV": -4.2, "lower_mark_eV": -5.3, "upper_mark_eV": -2.0}, "Ge 4s": {"electrons_per_atom": 0.5, "centre_eV": -7.56, "lower_mark_eV": -8.1, "upper_mark_eV": -5.2}, "Ge 4p": {"electrons_per_atom": 1.0, "centre_eV": -4.42, "lower_mark_eV": -5.9, "upper_mark_eV": -2.3}, "O 2p": {"electrons_per_atom": 5.2, "centre_eV": -2.74, "lower_mark_eV": -5.9, "upper_mark_eV": -0.6}}, "shares_within_0.3_eV_of_the_valence_band_top_percent": {"O 2p": 82, "Zn 3d": 16, "the rest": 2}, "shares_within_0.3_eV_of_the_conduction_band_bottom_percent": {"Ge 4s": 24, "O 2p": 11, "Zn 3d": 1, "the rest": 65}, "shares_of_the_highest_filled_state_percent": {"O 2p": 82, "Zn 3d": 17, "the rest": 1}, "shares_of_the_lowest_empty_state_percent": {"Ge 4s": 24, "O 2p": 7, "Zn 3d": 1, "the rest": 68}}, "structure": {"cell": {"a": 5.86, "c": 8.291}, "sites": [["Mg", "4a", 0, 0.2515, 0], ["Zn", "4b", 0.5, 0.2509, 0], ["Ge", "4c", 0.2478, 0.2478, 0.375], ["O", "8d", 0.0015, 0.2467, 0.2491], ["O", "8d", 0.2468, 0.5022, 0.0027]], "relaxed_in": "r²SCAN", "starting_structure": "a calculated one from the Open Quantum Materials Database"}, "ground_state": {"method": "r²SCAN", "program": "our DFT code", "energy_above_hull_meV_per_atom": 33, "magnetic_order": "none"}, "notes_on_the_results": {"notes": ["The rest of the states lies in shells that aren't named, such as most elements' outer s, or in no orbital, as between the atoms. At the conduction-band bottom it is so large that the named shells are a poor description. Most metals' empty p shells aren't projected on, so their neighbours' counts and shares take in part of that weight.", "The remaining notes are on the crystal's structure and ground state.", "The crystal lies 33 meV per atom above another structure of this formula, one from OQMD in space group P4_122 too but with its atoms arranged differently."]}, "run_times": {"this_property": ["Our DFT code, r²SCAN single point with density of states (28 atoms, 75 k-points, 700-point k-mesh for the density of states): 1.7 min on 16 vCPUs (Intel Xeon)."]}}